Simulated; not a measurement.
{"formula": "Ba2PtInO6", "space_group": "R-3m", "property": "core-level shift in X-ray photoemission", "of": {"line": "O 1s", "reference": "IrO₂, in space group 136"}, "method": {"name": "r²SCAN without spin–orbit coupling, with a core electron lifted to the Fermi level on one atom in a supercell of 80 atoms, and the valence electrons relaxed (ΔSCF). Our own script subtracts the reference crystal's result", "program": "VASP 6.6.1", "known_error": "Our only tests on magnets were ten lines of Fe, Co, Ni, NiO, Co₃Sn₂S₂, CuBi₂O₄ and VN (to which r²SCAN gives moments), of which divalent Cu's lay 1.5 eV below the measured one, and the others from 0.7 below to 0.4 above, while in ionic oxides without moments most lines were about 1 eV too high."}, "notes": ["The spins were started in the crystal's ferromagnetic order. The reference, IrO₂, is calculated with no moments allowed, so any shift includes what the moments themselves do.", "The sites of O are numbered as the structure lists them, and a value without a site is the mean over its atoms.", "A positive shift is a higher binding energy than the reference's. The initial-state part is from the level's depth in the ground state, and the screening part is positive where the hole is screened less well than in the reference. Satellites, vibrations and surfaces are left out.", "The level's depth is from the crystal's own cell, and the screening part from two runs of the supercell with the same settings, with the hole and without. There the hole's atom is a species of its own, and the others may have softer PAW files.", "The reference was calculated at its measured structure.", "The remaining notes are on the crystal's structure and ground state.", "Without a U, r²SCAN can turn an insulating oxide or halide with moments into a metal.", "The magnetic orders were compared without spin–orbit coupling, which is strong on Pt, and can change which is lowest.", "r²SCAN can give a metal moments that are too large, or that the real one lacks, and can choose the wrong order."], "caution": "Some of these results are doubtful; see the notes after them.", "values": {"binding_energy_from_the_fermi_level_eV": 527.78, "binding_energy_shift_eV": -2.22, "initial_state_part_eV": -2.44, "screening_part_eV": 0.23, "binding_energy_from_the_fermi_level_by_site_eV": {"O1": 527.75, "O2": 527.82}, "binding_energy_shift_by_site_eV": {"O1": -2.25, "O2": -2.18}, "initial_state_part_by_site_eV": {"O1": -2.46, "O2": -2.43}, "screening_part_by_site_eV": {"O1": 0.21, "O2": 0.24}, "counted_from": "the Fermi level", "reference_counted_from": "the Fermi level"}, "structure": {"cell": {"a": 5.875, "c": 29.692}, "sites": [["Ba", "6c", 0, 0, 0.1313], ["Ba", "6c", 0, 0, 0.2854], ["Pt", "3a", 0, 0, 0], ["Pt", "3b", 0, 0, 0.5], ["In", "6c", 0, 0, 0.4074], ["O", "18h", 0.156, 0.844, 0.4587], ["O", "18h", 0.1573, 0.8427, 0.0384]], "relaxed_in": "r²SCAN", "starting_structure": "a calculated one from the Alexandria database"}, "ground_state": {"method": "r²SCAN", "program": "our DFT code", "energy_above_hull_meV_per_atom": 35, "magnetic_order": "ferromagnetic"}, "notes_on_the_results": {"notes": ["A magnetic oxide or halide that has no gap here may be a false metal, whose orbitals can rearrange throughout the supercell once the hole lowers the symmetry, and so make the hole too cheap. A cell of 20 atoms gives the same cost within 0.1 eV, which shows no sign of such a rearrangement. It doesn't tell whether the real crystal has a gap.", "The remaining notes are on the crystal's structure and ground state.", "The Pt ions lie on a symmetry axis and, by a rough count from the net moment, may have their d level partly filled. Uniform strains that split it led to no clearly lower state, but no run started from a Jahn–Teller distortion that alternates from ion to ion. So r²SCAN could have missed a gap that needs such a distortion, or an order of the orbitals or charges.", "Spin–orbit coupling takes the ground state's density of states at the Fermi level from 0.48 to 0.33 per eV per atom.", "Spin–orbit coupling takes the ground state's largest spin moment from 0.39 to 0.26 μB."]}, "run_times": {"this_property": ["VASP, r²SCAN ground state with its core levels, 2 runs: 61 s (6 atoms, 1,408 k-points) and 15 min (20 atoms, 338 k-points, spin-polarised) on 16 vCPUs (AMD EPYC).", "VASP, r²SCAN ΔSCF core-level binding energy from a ground state and a core-hole run, 5 runs: from 7.0 min (20 atoms, 108 k-points, spin-polarised) to 51 min (80 atoms, 3×3×3 k-mesh, spin-polarised) on 16 vCPUs, summing to 2.2 h.", "Together these used 39 vCPU-hours.", "Its runs, timed or not, include those on its reference."]}}